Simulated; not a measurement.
{"formula": "BaNi2In2", "space_group": "P4/nmm", "property": "electric field gradients and quadrupole couplings", "method": {"name": "r²SCAN", "program": "our DFT code", "known_error": "In our tests on 74 crystals, 83 quadrupole couplings of various elements lay typically 10% from the measured ones, and within 25% four times in five, though small ones can be far off."}, "notes": ["The gradients are for atoms at rest. Vzz is the tensor's principal value of largest size. A coupling is the size of eQVzz/h, for the isotope's tabulated quadrupole moment Q (Stone, IAEA, INDC(NDS)-0833, 2021). A site's number counts its element's sites in the structure's order.", "Spin–orbit coupling is left out, which can move the gradients at and beside In. In our tests it moved some heavy elements' by next to nothing, and Bi's in Bi₂Se₃ by over half."], "caution": "Some of these results are doubtful; see the notes after them.", "structure": {"origin_choice": 2, "cell": {"a": 4.651, "c": 10.37}, "sites": [["Ba", "2c", 0.25, 0.25, 0.2356], ["Ni", "2a", 0.75, 0.25, 0], ["Ni", "2c", 0.25, 0.25, 0.6258], ["In", "2b", 0.75, 0.25, 0.5], ["In", "2c", 0.25, 0.25, 0.8864]], "relaxed_in": "r²SCAN", "starting_structure": "a calculated one from the Open Quantum Materials Database"}, "values": {"sites": {"Ba": {"Vzz_1e21_V_per_m2": -0.33, "asymmetry": 0.0, "isotope": "137Ba", "quadrupole_coupling_size_MHz": 1.89, "highest_NQR_line_MHz": 0.946}, "Ni1": {"Vzz_1e21_V_per_m2": 2.02, "asymmetry": 0.0, "isotope": "61Ni", "quadrupole_coupling_size_MHz": 7.92, "highest_NQR_line_MHz": 3.96}, "Ni2": {"Vzz_1e21_V_per_m2": -1.43, "asymmetry": 0.0, "isotope": "61Ni", "quadrupole_coupling_size_MHz": 5.6, "highest_NQR_line_MHz": 2.8}, "In1": {"Vzz_1e21_V_per_m2": 1.89, "asymmetry": 0.0, "Vzz_axis": "along c", "isotope": "115In", "quadrupole_coupling_size_MHz": 35.3, "highest_NQR_line_MHz": 5.88}, "In2": {"Vzz_1e21_V_per_m2": -2.48, "asymmetry": 0.0, "Vzz_axis": "along c (towards a neighbouring Ni)", "isotope": "115In", "quadrupole_coupling_size_MHz": 46.4, "highest_NQR_line_MHz": 7.73}}}, "ground_state": {"method": "r²SCAN", "program": "our DFT code", "energy_above_hull_meV_per_atom": 195, "magnetic_order": "none"}, "notes_on_the_results": {"notes": ["By Löwdin's projections, In1's p orbital along the axis of Vzz holds 0.71 electrons, and the two across it 0.71 each on average; In2's p orbital along the axis of Vzz holds 0.80 electrons, and the two across it 0.75 each on average. These counts move charge from anions to cations, so they compare only between sites with like neighbours, and to about 0.03 electron. In our tests an imbalance of under 0.2 electron followed the gradient poorly.", "The gradient at Ni1 and Ni2 is less sure than the known error says. In our repeats of gradients over 0.3 × 10²¹ V/m² that passed our other checks, our DFT code's and VASP's sizes differed by over a quarter at 17 of 48 sites of Ni and 12 of 44 of Ir, against 4% of all others.", "At Ba, Ni1 and Ni2, a coarser mesh of k-points may change the gradient by up to a quarter, or by 0.04 × 10²¹ V/m² where it is small."]}, "run_times": {"this_property": ["Our DFT code, r²SCAN single point with electric field gradients (10 atoms, 1,800 k-points): 41 s on 16 vCPUs (Intel Xeon).", "Our DFT code, r²SCAN single point with electric field gradients (10 atoms, 800 k-points): 85 s on 4 vCPUs (Intel Xeon).", "Our DFT code, r²SCAN single point (10 atoms, 384 k-points): 54 s on 4 vCPUs (Intel Xeon).", "Together these used 20 vCPU-minutes."]}}